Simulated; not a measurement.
{"formula": "Na4NpO4", "space_group": "C2/m", "property": "relaxed structure and formation energy", "method": {"name": "r²SCAN", "program": "dft", "known_error": "On compounds of Pa to Cm in our tests, with or without rVV10, it missed over 50 measured formation enthalpies by 0.07 to 0.08 eV per atom and 147 volumes by 2.2% on average."}, "notes": ["A learned potential took the relaxation's first steps, and DFT finished it. No distortion of lower symmetry was looked for, except any that an order of spins or orbitals brings, so the crystal may be unstable against one.", "The values with spin–orbit coupling rest on a further run, with no atom moved and the spins started along c. All the others leave it out. With Pa to Cm we haven't tested the coupling's effect on the formation energy against measurement, and it can differ much between functionals and between programs.", "The hull is built from a list of measured and predicted phases of these elements, in the same method. Most of those were relaxed by a learned potential and then loosely by DFT, which in a few left the potential's cell as it was.", "In our tests the cohesive energies of Th to Cm missed by up to 1 eV per atom.", "A label such as Na1 counts that element's sites, in the structure's order.", "The formation energy is relative to bcc Na, α-Np and O₂ molecules.", "Our list of phases has no other structure of this formula, so none was compared.", "A partly filled 5f shell has several states in r²SCAN, and a calculation can end in one that is up to 0.1 eV per atom above the lowest, with another gap and another ranking of the magnetic orders.", "The moments on neptunium are the spins alone, without the orbital moment, which opposes the spin and is usually as large or larger. The real moments on neptunium, and their order, may be quite different, or they may vanish.", "Neptunium has no stable isotope, so this crystal is radioactive.", "Its gap is called direct or indirect in the zone of the magnetic cell, which is twice as large as the crystal's primitive cell and folds its bands. r²SCAN puts the filled 5f levels of neptunium too high and the empty ones too low, so the real gap may be much wider than r²SCAN's, as it was by 1.5 to 2 eV in our tests of three dioxides.", "Its two gaps alone don't show whether spin–orbit coupling has inverted the bands.", "With spin–orbit coupling a gap in r²SCAN is usually too narrow, unless the bands are inverted, so it needn't be nearer the real one than the gap without.", "r²SCAN can choose the wrong magnetic order, or give one to a crystal that really has none."], "values": {"formation_energy_eV_per_atom": -2.218, "energy_above_hull_meV_per_atom": 41, "cohesive_energy_eV_per_atom": 4.44, "band_gap_eV": 0.47, "gap_is_direct": true, "least_direct_gap_eV": 0.47, "density_g_per_cm3": 4.74, "volume_Å3_per_atom": 15.3, "magnetic_order": "antiferromagnetic", "kind_of_order_is_decided_in_this_method": true, "net_moment_μB_per_formula_unit": 0.0, "formation_energy_with_spin_orbit_eV_per_atom": -2.219, "band_gap_with_spin_orbit_eV": 0.24, "dimensions_of_bonding": 3, "is_polar": false, "nearest_neighbours_Å": {"Np–O": 2.19, "Na–O": 2.3}, "neighbours": {"Na1": "5 O (1 at 2.37, 2 at 2.41 and 2 at 2.54 Å) [NaO₅ square pyramid]", "Na2": "4 O (1 at 2.30 and 3 at 2.31 Å) [NaO₄, with angles of 87, 98, 104 and 163°]", "Np": "6 O (2 at 2.19 and 4 at 2.32 Å) [NpO₆ octahedron, angles 83 to 97°]", "O1": "1 Np at 2.19 Å and 5 Na (1 at 2.30, 2 at 2.31 and 2 at 2.41 Å)", "O2": "4 Na (1 at 2.31, 1 at 2.37 and 2 at 2.54 Å) and 2 Np at 2.32 Å"}, "shortest_distances_of_other_pairs_Å": {"Na–Na": 2.84, "Na–Np": 3.28, "Np–Np": 3.49}, "lowest_mixture_of_other_formulas": [{"formula": "Na3NpO4", "space_group": "Fmmm", "share_of_atoms": 0.889, "formation_energy_eV_per_atom": -2.541}, {"formula": "Na", "share_of_atoms": 0.111}], "energy_above_that_mixture_meV_per_atom": 41}, "structure": {"cell": {"a": 11.389, "b": 3.492, "c": 8.172, "beta": 122.05}, "sites": [["Na", "4i", 0.204, 0, 0.8186], ["Na", "4i", 0.3654, 0, 0.6005], ["Np", "2a", 0, 0, 0], ["O", "4i", 0.1985, 0, 0.2769], ["O", "4i", 0.4243, 0, 0.109]], "relaxed_in": "r²SCAN", "before_relaxation": {"source": "a calculated one from the Alexandria database", "space_group": "C2/m", "cell": {"a": 11.509, "b": 3.476, "c": 8.341, "beta": 122.38}, "sites": [["Na", "4i", 0.199, 0, 0.808], ["Na", "4i", 0.3782, 0, 0.5957], ["Np", "2a", 0, 0, 0], ["O", "4i", 0.1827, 0, 0.266], ["O", "4i", 0.4208, 0, 0.0918]]}}, "notes_on_the_results": {"notes": ["Through its 5 O, Na1 shares edges with 5 Na and 3 Np, and corners with 7 Na (Na–O–Na 98 to 178°) and 2 Np. Through its 4 O, Na2 shares edges with 3 Na and 2 Np, and corners with 9 Na (Na–O–Na 98 to 178°) and 1 Np. Through its 6 O, Np shares edges with 10 Na and 2 Np, and corners with 6 Na."]}, "run_times": {"relaxation_and_ground_state": ["The learned potential PET-OMat, first guess at the structure, which DFT may not use (9 atoms): 11 s on 4 vCPUs (AMD EPYC).", "r²SCAN single point, 5 runs (9 atoms): from 16 s (144 k-points, light settings) to 3.2 min (81 k-points, spin-polarised) on 4 vCPUs (Intel Xeon), summing to 6.5 min.", "r²SCAN single point, 10 runs (spin-polarised): from 16 s (18 atoms, 80 k-points, light settings) to 86 s (18 atoms, 175 k-points) on 16 vCPUs, summing to 5.9 min.", "r²SCAN relaxation, 3 runs (spin-polarised): from 1.8 min (9 atoms, 288 k-points, 6 steps) to 4.0 min (9 atoms, 288 k-points, 12 steps) on 16 vCPUs (Intel Xeon), summing to 7.5 min.", "r²SCAN single point with band energies, 3 runs (18 atoms, spin-polarised): from 79 s (60 k-points, bands at 13 k-points) to 3.3 min (175 k-points, bands at 29 k-points) on 16 vCPUs (Intel Xeon), summing to 7.0 min.", "r²SCAN+SOC single point with band energies, 2 runs (18 atoms, 60 k-points): 15 min (with a search for the band edges over many further k-points) and 20 min (bands at 13 k-points) on 16 vCPUs.", "Together these used 15 vCPU-hours."]}}